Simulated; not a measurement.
{"formula": "Ti3N", "space_group": "R-3c", "property": "optical response and colour of a metal", "method": {"name": "r²SCAN", "program": "dft", "known_error": "In our tests on 21 metals, its reflectance near 633 nm missed the measured one by 4 percentage points in the median, but by 19 to 28 in copper, TiN and AuAl₂, and in an earlier test by 38 in VN."}, "notes": ["The spectrum is that of independent particles, without local fields or spin–orbit coupling. The free electrons' damping isn't calculated, but taken as 0.1 eV. The transitions between bands are smeared by 0.1 eV, and their lifetimes, which would smooth peaks and dips, are left out.", "A reflectance is a flat surface's at normal incidence, and the colour is that of its mirror reflection in daylight. They and ε are means over polarisations. The film is free-standing and has that mean ε, and the sunlight is AM1.5G. The sphere is far smaller than the wavelength, and a value for a range is a mean over photon energy.", "The lowest plasmon is taken as the first energy at which ε₁ rises through zero with an ε₂ under 2, or under 5 if that zero is sharp. The strongest peak of energy loss can lie far higher. Over 8 eV ε₁ often grazes zero, so the plasmon can be many eV wide, and another zero could have counted. Its energy hasn't been tested against measurement."], "caution": "The crystal's structure or ground state is in some doubt; see the notes after the results.", "structure": {"cell": {"a": 5.131, "c": 14.483}, "sites": [["Ti", "18e", 0.3463, 0, 0.25], ["N", "6b", 0, 0, 0]], "relaxed_in": "r²SCAN", "starting_structure": "a calculated one, made by putting other elements into a structure from the Materials Project or the Crystallography Open Database and relaxing it with the learned potential PET-OMat"}, "values": {"unscreened_plasma_energy_of_free_electrons_eV": 2.78, "least_unscreened_plasma_energy_over_polarisations_eV": 2.4, "polarisation_of_plasmon_and_onset": "along c", "lowest_plasmon_eV": 13.73, "interband_onset_eV": null, "reflectance_percent": {"450 nm": 48, "550 nm": 54, "633 nm": 53, "650 nm": 54}, "permittivity_at_633_nm": {"ε1": 2.1, "ε2": 22}, "interband_ε2": {"0.5 eV": 33, "0.75 eV": 35, "1 eV": 33, "1.25 eV": 31, "1.5 eV": 25, "2 eV": 22, "3 eV": 13, "5 eV": 8.1}, "colour_CIELAB": {"L*": 78, "a*": -3, "b*": 5, "C*": 6}, "sunlight_absorbed_by_an_opaque_piece_percent": 45, "daylight_through_a_10_nm_film_percent": 22, "width_of_hyperbolic_range_eV": 0.0, "absorption_of_a_small_sphere_in_water_um2_per_um3": {"400 to 700 nm": 15, "700 to 1350 nm": 4.5}, "mean_interband_ε2_from_800_to_2500_nm": 31}, "ground_state": {"method": "r²SCAN", "program": "dft", "energy_above_hull_meV_per_atom": 27, "magnetic_order": "none"}, "notes_on_the_results": {"notes": ["The free electrons' plasma energy is 2.78 eV (2.4 across c and 3.4 along c). The plasmon is given for light polarised along c, where the crystal conducts best. That polarisation's ε₁ first rises through zero at 0.62 eV, but with an ε₂ of 25 that is too damped to count as a plasmon. The lowest zero that is sharp, or has little loss, is the plasmon at 13.73 eV.", "For light polarised along c, the ε₂ of the transitions between bands is already over 1 at 0.3 eV, the lowest energy that is looked at, so no onset is given. A clear window, in which it stays under 1 just above the plasmon, is looked for only where the plasmon lies under 5 eV.", "At 633 nm, depending on the polarisation, it reflects 56% across c and 47% along c, a contrast of 9 points.", "The absorption of a small sphere of it in water has no strong, clear peak between 0.5 and 5 eV, but rises to 58 μm² per μm³ by 5 eV. The sphere's plasmon needs ε₁ near −3.5 and a small ε₂.", "From 2.16 eV to 3.02 eV, ε₁ is negative for one polarisation and positive for another, and that is the widest of several such stretches. But to count as hyperbolic it has to be larger in size than ε₂ in both, and no such range is 0.05 eV wide. Within that stretch it comes nearest at 2.60 eV, where ε is −3.4 + 14i across c and 3.1 + 13i along c.", "The remaining notes are on the crystal's structure and ground state.", "Another structure of this formula, one from Alexandria in space group P6_322, lies 13 meV per atom below the crystal."]}, "run_times": {"this_property": ["r²SCAN single point with independent-particle optics (8 atoms, 675 k-points, 65 empty bands): 50 min on 4 vCPUs (AMD EPYC)."]}}